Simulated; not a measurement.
{"material": "amorphous SiO₂/largely crystalline HfO₂ with an oxide layer of 75% Rb and 25% Ti", "family": "dipole layers between amorphous silica and largely crystalline hafnia", "design": {"dopant": "Ti", "codopant": "Rb", "share": 75}, "added_cations_1e14_per_cm2": {"Rb": 5.44, "Ti": 1.81}, "method": "Learned potentials made this structure. NEP89 quenched the two films, and PET-MAD relaxed them, and then, with every mass set to 25 u, melted the middle of the stack at 5000 K, held it at 3200 K for 4.5 ps, cooled it to 1400 K in 9 ps and then to 100 K, and relaxed it. r²SCAN at 500 eV (PAW, Γ point, dipole correction) then relaxed it for up to 12 steps, towards 0.12 eV/Å. Atoms tagged 0 stayed where the potentials put them, and those tagged 2 moved as one body. The undoped stacks' and crystalline oxides' values were calculated beforehand in the DFT code, with the same PAW files. A threshold shift is the vacuum step of a blank, which is the same stack with a layer of HfO₂, less this stack's.", "check_against_measurements": "This method missed its check: for six elements, differences between mean shifts were 0.32 V off, where 0.25 was allowed and predicting no change gives 0.44. That supports a large change's direction, and not its size. The other quantities are unchecked. No measured shift was compared for Rb. Measured with Ti alone, in other stacks: about +0.25 V for 1 nm of its oxide (Maeng et al., Applied Physics Letters 96, 082905, 2010).", "limits": "There is no silicon channel, gate metal or fixed charge, and the layer was put at the interface by hand. The potentials have no explicit long-range electrostatics. PET-MAD's energies favour large dipoles more than r²SCAN's do, so it probably exaggerates differences between layers. The slab's free faces can set its gap. The melt's height is fixed by an assumed volume for each oxide, which the added thickness mostly repeats.", "note": "This is one small glass. Its step scatters from glass to glass by 0.6 to 1.2 V, depending on the layer, so only the mean of many is a prediction. A state's shares are as the DFT code divides it among the atoms, and another division would give other shares.", "zero_of_the_shifts": "The blank only adds HfO₂ to HfO₂, which should shift nothing, yet its vacuum step lies 0.26 ± 0.05 V from that of the stack with no layer, for an unknown cause. So the zero of these shifts is unsure by about that much, and those from the blank were mostly more negative than the measured ones.", "threshold_shift_of_all_cells_V": {"mean": -1.564, "standard_error": 0.106, "cells": 126, "mean_from_the_stack_with_no_layer": -1.302}, "r2SCAN": {"vacuum_step_hafnia_less_silica_eV": 0.249, "slab_gap_eV": 2.885, "highest_filled_state_shares": {"O": 0.95, "Si": 0.0, "Hf": 0.05, "Ti": 0.0, "Rb": 0.0}, "lowest_empty_state_shares": {"O": 0.22, "Si": 0.03, "Hf": 0.0, "Ti": 0.74, "Rb": 0.0}, "threshold_shift_V": -1.842, "largest_force_left_eV_per_angstrom": 0.088, "dopants": {"Rb": {"effective_coordination_number": 5.42, "oxygen_bond_angstrom": 2.939, "share_of_its_oxygens_on_Si": 0.5, "share_of_its_oxygens_on_Hf": 0.57}, "Ti": {"effective_coordination_number": 4.08, "oxygen_bond_angstrom": 1.852, "share_of_its_oxygens_on_Si": 0.44, "share_of_its_oxygens_on_Hf": 0.56}}, "Si_O_Si_bridges": 44, "oxygens_on_one_Si": 8, "O_O_bonds": 0}, "structure_from_the_learned_potentials": {"cell_angstrom": [10.5, 10.5, 29.0], "elements": "O O O Si O Si O Si O O O Si Si O Si O Si O O Si O O O Si Si O O O Si Si O Si O Si O Si O Si O Si O O Si O Si O O O O Si O O O O O O O O O O Si O Si O Si O O O O O Si O O O O O Hf O Hf Hf Hf Hf O O O O Hf O O Hf O O Hf O O Hf O O Hf O O O Hf O O O O Hf O Hf Hf O O O Hf O Hf O Hf O Hf O O Hf O O O O O O O O O O Hf Hf O Hf O Hf O O Hf O Ti O O O Rb O Rb O O Ti Rb Rb Rb Rb O", "tags": "000101100101110000010110110111000110101010011011010010101100001101010001111121112211212122222212221121112121221222111212111222212112112122122112111111111111111", "positions_angstrom": [[5.747, 2.725, 7.445], [1.735, 3.892, 5.476], [0.318, 4.396, 7.623], [6.337, 3.007, 8.885], [6.294, 5.914, 7.305], [4.875, 3.671, 11.311], [1.615, 3.832, 9.783], [0.259, 4.372, 5.995], [9.318, 0.576, 5.214], [7.985, 5.501, 12.058], [5.131, 6.697, 5.209], [9.834, 8.882, 11.037], [0.614, 4.969, 9.119], [0.78, 2.196, 11.741], [8.843, 1.992, 5.875], [10.344, 5.91, 5.592], [7.461, 5.685, 8.407], [9.013, 8.357, 5.854], [1.593, 8.544, 7.578], [6.746, 9.018, 10.798], [6.5, 4.325, 5.254], [5.699, 9.017, 9.564], [10.181, 10.255, 11.901], [5.953, 2.95, 5.856], [1.609, 7.974, 9.074], [6.401, 7.737, 11.778], [3.918, 0.04, 8.441], [9.907, 5.21, 10.156], [6.93, 6.644, 16.526], [4.285, 8.962, 8.77], [9.634, 3.344, 5.385], [9.035, 6.769, 6.056], [1.346, 0.962, 8.247], [1.69, 3.578, 11.376], [5.881, 2.544, 11.995], [6.416, 5.857, 5.676], [0.474, 8.781, 9.895], [2.049, 9.017, 6.096], [6.901, 1.733, 9.722], [10.226, 0.905, 8.278], [6.967, 6.386, 9.765], [4.352, 7.884, 7.548], [3.193, 3.701, 6.204], [1.46, 6.381, 9.039], [6.724, 6.158, 11.356], [0.735, 9.336, 5.238], [3.064, 8.418, 9.733], [5.412, 5.18, 11.712], [9.304, 1.963, 7.444], [6.971, 1.499, 11.33], [8.743, 6.346, 7.629], [9.842, 10.011, 7.551], [6.533, 7.522, 17.903], [4.4, 3.028, 5.291], [8.326, 9.0, 10.409], [3.531, 5.275, 6.685], [5.056, 3.566, 9.721], [3.324, 3.373, 11.751], [7.236, 1.981, 5.54], [2.794, 10.474, 6.203], [9.833, 9.723, 5.951], [7.792, 6.409, 5.101], [9.962, 1.291, 11.366], [8.487, 1.805, 11.9], [3.943, 6.858, 6.311], [9.783, 1.135, 9.788], [7.516, 4.09, 8.724], [9.997, 7.584, 11.943], [2.828, 7.73, 5.498], [3.059, 2.506, 7.326], [2.815, 0.906, 7.556], [6.534, 10.441, 11.62], [1.83, 8.075, 20.207], [5.733, 0.242, 19.63], [3.366, 10.217, 19.156], [5.901, 6.599, 15.342], [0.425, 5.539, 23.469], [4.677, 2.257, 17.875], [10.233, 6.574, 15.636], [1.64, 9.312, 18.573], [2.176, 8.203, 22.364], [7.424, 5.54, 23.469], [2.289, 2.482, 20.11], [9.883, 5.715, 13.885], [7.426, 6.792, 21.885], [9.849, 4.762, 16.428], [9.174, 8.203, 22.367], [5.839, 8.13, 20.25], [7.423, 4.068, 22.081], [5.672, 2.952, 22.371], [0.424, 9.318, 22.081], [9.173, 4.392, 23.896], [7.426, 0.287, 23.475], [7.422, 1.541, 21.893], [5.365, 9.896, 16.905], [0.425, 0.286, 23.475], [5.679, 9.64, 23.896], [2.174, 4.39, 23.898], [2.317, 8.475, 15.667], [6.998, 1.384, 15.339], [7.427, 9.321, 22.078], [7.862, 0.408, 18.211], [7.377, 1.486, 19.785], [3.411, 8.779, 14.178], [5.669, 1.584, 23.847], [10.477, 2.688, 17.998], [2.173, 6.832, 23.836], [0.41, 1.88, 19.724], [5.674, 6.835, 23.838], [3.923, 5.539, 23.467], [6.338, 1.096, 17.048], [3.921, 4.066, 22.079], [9.172, 9.638, 23.899], [9.176, 1.582, 23.847], [0.274, 6.79, 19.736], [9.114, 7.946, 20.251], [5.655, 4.165, 18.415], [2.172, 1.58, 23.849], [9.02, 4.057, 17.996], [5.672, 4.394, 23.893], [5.015, 8.968, 18.598], [3.359, 7.915, 17.745], [0.528, 8.274, 14.907], [2.172, 2.949, 22.374], [0.424, 6.791, 21.883], [3.925, 6.792, 21.883], [2.177, 9.637, 23.894], [7.292, 2.844, 18.163], [9.177, 6.833, 23.841], [8.407, 7.226, 16.102], [4.012, 4.998, 17.628], [0.424, 1.539, 21.892], [9.086, 2.644, 20.24], [1.946, 6.289, 16.027], [9.172, 2.951, 22.372], [4.082, 1.495, 19.729], [3.921, 1.54, 21.891], [5.677, 8.203, 22.364], [0.28, 0.054, 19.207], [3.927, 0.287, 23.474], [3.929, 9.319, 22.08], [0.548, 7.688, 17.891], [7.377, 6.882, 19.765], [0.424, 4.066, 22.081], [2.627, 6.138, 17.735], [7.115, 5.096, 17.186], [1.126, 4.81, 12.209], [9.092, 5.563, 19.28], [2.702, 10.197, 12.105], [1.528, 5.384, 18.935], [7.566, 3.943, 14.4], [6.191, 5.319, 19.832], [5.693, 2.761, 20.216], [9.896, 5.773, 12.094], [9.555, 10.296, 16.171], [3.71, 5.996, 13.802], [2.178, 2.791, 16.474], [6.125, 9.18, 14.359], [1.857, 10.094, 16.7]]}, "structure_after_r2SCAN": {"cell_angstrom": [10.5, 10.5, 29.0], "elements": "O O O Si O Si O Si O O O Si Si O Si O Si O O Si O O O Si Si O O O Si Si O Si O Si O Si O Si O Si O O Si O Si O O O O Si O O O O O O O O O O Si O Si O Si O O O O O Si O O O O O Hf O Hf Hf Hf Hf O O O O Hf O O Hf O O Hf O O Hf O O Hf O O O Hf O O O O Hf O Hf Hf O O O Hf O Hf O Hf O Hf O O Hf O O O O O O O O O O Hf Hf O Hf O Hf O O Hf O Ti O O O Rb O Rb O O Ti Rb Rb Rb Rb O", "tags": "000101100101110000010110110111000110101010011011010010101100001101010001111121112211212122222212221121112121221222111212111222212112112122122112111111111111111", "positions_angstrom": [[5.747, 2.725, 7.445], [1.735, 3.892, 5.476], [0.318, 4.396, 7.623], [6.322, 3.021, 8.897], [6.294, 5.914, 7.305], [4.825, 3.68, 11.315], [1.56, 3.836, 9.816], [0.259, 4.372, 5.995], [9.318, 0.576, 5.214], [7.902, 5.474, 12.092], [5.131, 6.697, 5.209], [9.802, 8.824, 11.071], [0.565, 4.974, 9.144], [0.751, 2.151, 11.749], [8.843, 1.992, 5.875], [10.344, 5.91, 5.592], [7.461, 5.685, 8.407], [9.013, 8.357, 5.854], [1.593, 8.544, 7.578], [6.719, 9.009, 10.819], [6.5, 4.325, 5.254], [5.688, 9.01, 9.565], [10.148, 10.22, 11.902], [5.953, 2.95, 5.856], [1.589, 7.958, 9.077], [6.35, 7.73, 11.786], [3.918, 0.04, 8.441], [9.859, 5.234, 10.158], [6.575, 6.477, 16.696], [4.274, 8.958, 8.779], [9.634, 3.344, 5.385], [9.035, 6.769, 6.056], [1.346, 0.962, 8.247], [1.63, 3.558, 11.404], [5.839, 2.544, 11.987], [6.416, 5.857, 5.676], [0.442, 8.725, 9.917], [2.049, 9.017, 6.096], [6.872, 1.735, 9.722], [10.226, 0.905, 8.278], [6.933, 6.362, 9.77], [4.352, 7.884, 7.548], [3.193, 3.701, 6.204], [1.447, 6.368, 9.016], [6.665, 6.149, 11.366], [0.735, 9.336, 5.238], [3.046, 8.408, 9.728], [5.334, 5.194, 11.719], [9.304, 1.963, 7.444], [6.93, 1.495, 11.332], [8.743, 6.346, 7.629], [9.842, 10.011, 7.551], [6.17, 7.347, 18.064], [4.4, 3.028, 5.291], [8.298, 8.964, 10.434], [3.531, 5.275, 6.685], [5.036, 3.58, 9.722], [3.275, 3.375, 11.76], [7.236, 1.981, 5.54], [2.794, 10.474, 6.203], [9.833, 9.723, 5.951], [7.792, 6.409, 5.101], [9.931, 1.252, 11.369], [8.455, 1.778, 11.89], [3.943, 6.858, 6.311], [9.775, 1.109, 9.785], [7.516, 4.09, 8.724], [9.953, 7.559, 12.018], [2.828, 7.73, 5.498], [3.059, 2.506, 7.326], [2.815, 0.906, 7.556], [6.496, 10.438, 11.623], [1.41, 7.88, 20.343], [5.329, 0.062, 19.788], [2.972, 10.024, 19.323], [5.573, 6.466, 15.483], [0.01, 5.335, 23.64], [4.264, 2.074, 18.034], [9.932, 6.451, 15.904], [1.261, 9.125, 18.728], [1.761, 7.999, 22.535], [7.009, 5.335, 23.64], [1.88, 2.29, 20.26], [9.742, 5.678, 13.989], [7.01, 6.588, 22.056], [9.452, 4.565, 16.514], [8.759, 7.998, 22.538], [5.439, 7.94, 20.406], [7.007, 3.864, 22.252], [5.256, 2.748, 22.542], [0.008, 9.114, 22.252], [8.758, 4.187, 24.067], [7.01, 0.083, 23.646], [7.007, 1.337, 22.064], [5.023, 9.72, 17.056], [0.009, 0.082, 23.646], [5.264, 9.436, 24.067], [1.759, 4.185, 24.069], [2.021, 8.299, 15.823], [6.587, 1.292, 15.478], [7.012, 9.116, 22.249], [7.456, 0.25, 18.361], [6.974, 1.304, 19.955], [3.104, 8.591, 14.314], [5.254, 1.38, 24.018], [10.081, 2.518, 18.166], [1.757, 6.628, 24.007], [0.005, 1.691, 19.895], [5.259, 6.63, 24.01], [3.508, 5.335, 23.638], [5.94, 0.955, 17.191], [3.506, 3.862, 22.25], [8.757, 9.434, 24.07], [8.761, 1.378, 24.018], [-0.135, 6.599, 19.907], [8.714, 7.746, 20.412], [5.27, 3.973, 18.59], [1.756, 1.375, 24.02], [8.625, 3.88, 18.116], [5.256, 4.19, 24.064], [4.648, 8.814, 18.763], [2.984, 7.754, 17.893], [0.203, 8.115, 15.106], [1.757, 2.745, 22.545], [0.009, 6.587, 22.054], [3.509, 6.588, 22.054], [1.762, 9.433, 24.065], [6.899, 2.67, 18.322], [8.761, 6.628, 24.012], [8.062, 7.04, 16.27], [3.651, 4.832, 17.776], [0.009, 1.335, 22.063], [8.678, 2.442, 20.408], [1.616, 6.115, 16.189], [8.757, 2.747, 22.544], [3.668, 1.305, 19.903], [3.506, 1.336, 22.062], [5.262, 7.999, 22.536], [-0.099, -0.12, 19.33], [3.511, 0.082, 23.645], [3.514, 9.115, 22.251], [0.117, 7.499, 18.014], [6.97, 6.696, 19.949], [0.009, 3.862, 22.252], [2.276, 5.964, 17.916], [6.72, 4.917, 17.324], [1.026, 4.736, 12.286], [8.702, 5.37, 19.404], [2.611, 10.046, 12.22], [1.128, 5.211, 19.067], [7.338, 3.875, 14.53], [5.791, 5.131, 19.991], [5.283, 2.572, 20.374], [9.808, 5.732, 12.235], [9.2, 10.113, 16.424], [3.476, 5.798, 13.962], [1.795, 2.659, 16.639], [5.855, 9.02, 14.496], [1.529, 9.908, 16.855]]}, "run_times": ["melt and quench of 2 cells with the learned potential PET-MAD, 64 runs (159 atoms): 2,963 to 5,869 s each on 4 vCPUs (AMD EPYC, Intel Xeon).", "r²SCAN relaxation, 126 runs (159 atoms): 98 to 1,283 s each on 16 vCPUs (AMD EPYC, Intel Xeon).", "HSE06 single point, 4 runs (159 atoms): 597 to 708 s each on 16 vCPUs (AMD EPYC)."]}